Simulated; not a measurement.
{"formula": "Ta6CoRh5", "space_group": "Immm", "property": "magnetocrystalline anisotropy and orbital moments", "method": {"name": "r²SCAN with spin–orbit coupling, in the projected form, by second variation, summed by tetrahedra", "program": "dft", "known_error": "On 20 ferromagnetic metals in our tests, given their measured structures and orders, it had the measured easy direction for 16 and the anisotropy constant within a factor of two for 10, but another order can reverse its sign. r²SCAN has no unique form for spins that can tilt. On 60 random magnets with small cells, in the DFT code but with smearing, older PAW data and coarser k-meshes, the spin–orbit part in its multicollinear form, which we trust less, differed from the projected form's by a median of 21%, and had the other sign for 6. In the projected form, second variation came within 10% of self-consistent runs for 56 of the 58 of those that had both."}, "notes": ["With so heavy an element, second variation can be a third off a self-consistent result.", "The anisotropy is for 0 K, and includes the dipolar energy. We haven't tested the orbital moments against measurements.", "An element's sites are numbered as they come in the structure.", "The remaining notes are on the crystal's structure and ground state.", "r²SCAN puts the magnetic metals Cr, Fe and Co too low in energy beside many of their compounds, so one that has been made can seem unstable, most of all where that element is among its competing phases.", "r²SCAN can give a metal moments that are too large, or that the real one lacks, and can choose the wrong order."], "caution": "The crystal's structure or ground state is in some doubt; see the notes after the results.", "values": {"anisotropy_constant_MJ_per_m3": 0.15, "anisotropy_energy_meV_per_magnetic_atom": 0.17, "easy_axis": "b", "hard_axis": "c", "direction_is_clear_of_the_k_point_error": true, "orbital_moments_μB": {"spins along b": {"Ta1": -0.003, "Ta2": -0.005, "Co": 0.068, "Rh1": 0.008, "Rh2": 0.019, "Rh3": 0.006}, "spins along a": {"Ta1": -0.005, "Ta2": -0.003, "Co": 0.078, "Rh1": 0.024, "Rh2": 0.018, "Rh3": 0.005}}}, "structure": {"cell": {"a": 4.032, "b": 7.573, "c": 12.101}, "sites": [["Ta", "4g", 0, 0.2422, 0], ["Ta", "8l", 0, 0.2541, 0.3347], ["Co", "2b", 0, 0.5, 0.5], ["Rh", "2c", 0.5, 0.5, 0], ["Rh", "4i", 0, 0, 0.167], ["Rh", "4j", 0.5, 0, 0.3344]], "relaxed_in": "r²SCAN", "starting_structure": "a calculated one from the Alexandria database"}, "ground_state": {"method": "r²SCAN", "program": "dft", "energy_above_hull_meV_per_atom": 58, "magnetic_order": "ferromagnetic", "kind_of_order_is_decided_in_this_method": false}, "notes_on_the_results": {"notes": ["Spin–orbit coupling is added to the collinear state by second variation. In r²SCAN the spin moments within atomic spheres are Ta2 −0.04, Co 1.25, Rh1 −0.19, Rh2 −0.12 μB.", "The easiest direction is b. Spins along a cost 0.167 meV per magnetic atom more, and along c, the hardest, 0.184. The barrier between the first two is K = 0.145 MJ/m³, to within about 0.027 from the k-points and how they are summed.", "In meV per magnetic atom, the energy along a less that along b is made of +0.174 from spin–orbit coupling in second variation with smearing, −0.004 from removing the smearing and −0.002 from the dipolar fields between the atoms (without a sample's shape). Half the change in each element's spin–orbit energy is Ta +0.144, Co +0.035, Rh +0.001. That splits what two elements cause together equally between them, and would add up to the first part if second order were exact.", "Orbital moments are means over a site's atoms, projected on orthogonalised (Löwdin) atomic orbitals, in second variation, and positive where parallel to the atom's spin.", "The dipolar part is summed over the spin density of the run without spin–orbit coupling. It leaves out each atom's field on itself, taking an atom to be all the points that lie nearest to it. With touching spheres as the atoms, it would be −0.003 meV per magnetic atom, in place of −0.002.", "In its projected form, r²SCAN sees the spin density only along the direction that is being tested, so a tilt of the spins away from that direction has no exchange field.", "The finest k-mesh has 1,512 points. The directions' energies are summed on it by tetrahedra, which have no smearing but converge more slowly with the k-mesh. The density, the spin and orbital moments and the elements' shares have a Gaussian smearing of 0.1 eV. The PAW data and the cutoff, of 561 eV, are the defaults of the DFT code.", "The remaining notes are on the crystal's structure and ground state.", "The magnetic order is undecided, since the lowest states are too close to rank with confidence."]}, "run_times": {"this_property": ["r²SCAN single point (12 atoms, 189 k-points, spin-polarised): 85 s on 4 vCPUs (Intel Xeon).", "NumPy and SciPy, dipolar sum over the spin density: 11 s on 4 vCPUs (Intel Xeon).", "r²SCAN single point with force-theorem magnetic anisotropy, continued from the converged state (12 atoms, 189 k-points, 1,512-point k-mesh for the non-self-consistent bands, spin-polarised): 12 min on 4 vCPUs (Intel Xeon).", "Together these used 56 vCPU-minutes."]}}